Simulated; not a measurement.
{"formula": "Ti2N", "space_group": "P4_2/mnm", "property": "vacancy", "of": {"defect": "N vacancy", "charge": 0}, "method": {"name": "r²SCAN supercell, relaxed in a fixed cell", "program": "dft", "known_error": "In 25 pure metals the vacancy's energy was 0.3 eV from the measured one on average and up to 1.1 eV off; no alloy or metallic compound was checked, and of magnetic compounds only two oxides, whose O vacancies were 0.3 and 0.9 eV too high."}, "notes": ["It is in a supercell of 72 atoms that repeats every 9.9 Å.", "In the compound the chemical potential of N is at most its element's, and wherever it is lower, the vacancy costs less by as much."], "caution": "Some of these results are doubtful; see the notes after them.", "structure": {"cell": {"a": 4.936, "c": 3.022}, "sites": [["Ti", "4f", 0.2968, 0.2968, 0], ["N", "2a", 0, 0, 0]], "relaxed_in": "r²SCAN", "starting_structure": "a measured one from the Crystallography Open Database"}, "values": {"formation_energy_with_its_atom_put_in_its_element_eV": 4.6, "the_same_with_no_atom_moved_eV": 4.74, "element_as": "N₂ molecules", "change_of_net_moment_muB": 0.0}, "ground_state": {"method": "r²SCAN", "program": "dft", "energy_above_hull_meV_per_atom": 0, "magnetic_order": "none"}, "notes_on_the_results": {"notes": ["Relaxing moves the nearest atoms: 6 Ti by between 0.04 Å inwards and 0.06 Å outwards.", "A learned potential (PET-OMat) gave DFT its first guess. It finds the crystal itself ready to distort, which may be its own error, so it didn't look for other minima, and one may be lower."]}, "run_times": {"this_property": ["The learned potential PET-OMat, relaxations of a supercell with a vacancy (71 atoms, 1 defect position): 30 s on 16 vCPUs (Intel Xeon).", "r²SCAN relaxation in a fixed cell, 2 runs (16 k-points): 2.7 min (72 atoms, 4 steps) and 5.1 min (71 atoms, 5 steps) on 16 vCPUs.", "r²SCAN single point, 4 runs (71 atoms): from 17 s (16 k-points) to 3.1 min (200 k-points) on 16 vCPUs, summing to 6.0 min.", "r²SCAN single point, 2 runs (6 atoms): 1 s (192 k-points) and 24 s (2,400 k-points) on 4 vCPUs.", "Together these used 3.8 vCPU-hours.", "Its runs, timed or not, include those on the perfect crystal, but not any shared ones behind its element's energy."]}}